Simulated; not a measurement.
{"formula": "Zn2TiO4", "space_group": "P4_322", "property": "point defect", "of": {"defect": "Cl on O's site", "site": ["O", "8d", 0.0244, 0.2646, 0.2503]}, "method": {"name": "HSE06 supercell at one k-point, with the atoms held where r²SCAN left them after a search in PBEsol, and corrected for its size", "program": "VASP 6.6.1, with our DFT code for the band gap and the permittivities, and pydefect 0.10.1 for the correction", "known_error": "Twenty donors' levels were 0.13 eV from measured ones on average, but the eight deeper than 0.1 eV were 0.3 off and the worst 1.2."}, "notes": ["Charges from +1 to −1 were calculated, in a supercell of 112 atoms whose images lie 11.9 Å apart. There, at one mean-value k-point, away from Γ, VASP relaxed eleven defect structures with PBEsol, and then, with r²SCAN, the best at each charge that the defect held. A relaxation stops, often at its first step in the second functional, once it is predicted to gain under 4 meV more in the first or 8 meV in the second, and that gain is counted. One that runs out of steps may have up to 50 meV left. The size correction (after Kumagai and Oba) uses a static permittivity of 20 to 27 by axis. Of two sites it is on the one that is lowest at a charge of +1, by 0.31 eV in PBEsol. Its other charges were started only there, and on another site its levels may differ.", "Only the nearest neighbours are listed, so longer bonds may be left out.", "In such a compound of Ti, HSE06's gap may be too wide as well as too narrow, and the levels' depths err with it.", "The remaining notes are on the crystal's structure and ground state.", "The gap in r²SCAN is typically 20 to 30% too narrow, by our tests."], "caution": "Some of these results are doubtful; see the notes after them.", "values": {"host_band_gap_eV": 4.16, "stable_charges": [1, 0], "further_charges_may_be_stable": true, "transition_levels": [{"charges": "+1/0", "above_valence_band_eV": 3.61, "below_conduction_band_eV": 0.55}]}, "structure": {"cell": {"a": 5.999, "c": 8.38}, "sites": [["Zn", "4a", 0, 0.2432, 0], ["Zn", "4c", 0.2534, 0.2534, 0.625], ["Ti", "4b", 0.5, 0.2376, 0], ["O", "8d", 0.0244, 0.2646, 0.2503], ["O", "8d", 0.265, 0.4844, 0.0168]], "relaxed_in": "r²SCAN", "starting_structure": "a measured one from the Crystallography Open Database"}, "ground_state": {"method": "r²SCAN", "program": "our DFT code", "energy_above_hull_meV_per_atom": 13, "magnetic_order": "none"}, "notes_on_the_results": {"notes": ["VASP then ran HSE06 on two of the defect's structures and on the perfect cell, with the atoms held. Those are the states that were stable in r²SCAN or might become so, and the hybrid hasn't tested any other charge. The valence-band top is the perfect cell's highest level, moved by r²SCAN's step from its k-point to the true top, and the gap of 4.2 eV is HSE06's by our DFT code.", "As the Fermi level rises through the gap, the defect's charge goes from +1 to 0. (+1/0) lies 3.61 eV above the valence-band top and 0.55 eV below the conduction-band bottom. No negative state was found to be stable in the gap (but no starting structure put a second electron into the first one's distortion).", "Counting from the valence-band top, the study from r²SCAN's energies, in the same gap, has (+1/0) at 3.53 eV. That study's energy at a charge of 0 isn't plain r²SCAN's, whose self-interaction tends to spread a carrier. The trapped electron's energy is taken from its orbital, as calculated in the same structure without that carrier.", "At a charge of +1, it has 3 Zn at 2.31 to 2.41 Å and 1 Ti at 2.49 Å, where O had 1 Ti at 1.91 Å and 3 Zn at 1.97 to 2.11 Å, and lies 0.3 Å off the site. At a charge of 0, with one unpaired electron and 91% of the atoms' spin on two Ti, it has 3 Zn at 2.32 to 2.39 Å and 1 Ti at 2.47 Å, where O had 1 Ti at 1.91 Å and 3 Zn at 1.97 to 2.11 Å, and lies 0.3 Å off the site.", "With self-interaction taken out, the study in r²SCAN traps an electron 0.63 eV from the conduction-band bottom, at a charge of 0. Methods can differ by half an eV or more on such a carrier, even on one structure.", "At a charge of −1 the extra electrons spread widely from each of the search's usual starting structures that settled in PBEsol, whose conduction band lies too low. So four distorted starting structures were relaxed again at a k-point where that band lies 0.16 eV higher. None gave a settled structure with those electrons localised in the gap. A DX centre isn't ruled out."]}, "run_times": {"this_property": ["Our DFT code, r²SCAN single point (28 atoms, 36 k-points): 11 s on 4 vCPUs (AMD EPYC 9R45).", "Our DFT code, HSE06 single point with band energies (28 atoms, 32 k-points, bands at 3 k-points): 2.1 min on 16 vCPUs (AMD EPYC).", "Our DFT code, r²SCAN single point with band energies (28 atoms, 64 k-points, bands at 4 k-points): 30 s on 4 vCPUs (AMD EPYC).", "Our DFT code, r²SCAN DFPT Γ-point phonons, permittivity and Born charges with their ground state (28 atoms, 64 k-points, further k-points of its own for the field's response): 11 min on 4 vCPUs (Intel Xeon Platinum 8259CL).", "pydefect, finite-size charge corrections, 14 runs: 2 to 3 s each on 4 vCPUs, summing to 31 s.", "Its runs, timed or not, include those on the perfect crystal, and the semilocal search for the defect's structures."]}}